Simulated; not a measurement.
{"formula": "Zr2Zn3Ga3", "space_group": "Pmmm", "property": "electric field gradients and quadrupole couplings", "method": {"name": "r²SCAN", "program": "dft", "known_error": "In our tests on 74 crystals, 83 quadrupole couplings of various elements lay typically 10% from the measured ones, and within 25% four times in five, though small ones can be far off."}, "notes": ["The gradients are for atoms at rest. Vzz is the tensor's principal value of largest size. A coupling is the size of eQVzz/h, for the isotope's tabulated quadrupole moment Q (Stone, IAEA, INDC(NDS)-0833, 2021). A site's number counts its element's sites in the structure's order."], "caution": "Some of these results are doubtful; see the notes after them.", "values": {"sites": {"Zr": {"Vzz_1e21_V_per_m2": 0.51, "asymmetry": 0.93, "isotope": "91Zr", "quadrupole_coupling_size_MHz": 2.17, "highest_NQR_line_MHz": 0.581}, "Zn1": {"Vzz_1e21_V_per_m2": 4.47, "asymmetry": 0.69, "isotope": "67Zn", "quadrupole_coupling_size_MHz": 13.2, "highest_NQR_line_MHz": 3.67}, "Zn2": {"Vzz_1e21_V_per_m2": 5.07, "asymmetry": 0.2, "isotope": "67Zn", "quadrupole_coupling_size_MHz": 14.9, "highest_NQR_line_MHz": 4.45}, "Ga1": {"Vzz_1e21_V_per_m2": 8.65, "asymmetry": 0.03, "Vzz_axis": "along b", "isotope": "69Ga", "quadrupole_coupling_size_MHz": 35.7, "highest_NQR_line_MHz": 17.9}, "Ga2": {"Vzz_1e21_V_per_m2": 10.2, "asymmetry": 0.3, "Vzz_axis": "along b", "isotope": "69Ga", "quadrupole_coupling_size_MHz": 42.1, "highest_NQR_line_MHz": 21.4}, "Ga3": {"Vzz_1e21_V_per_m2": 10.1, "asymmetry": 0.19, "Vzz_axis": "along a", "isotope": "69Ga", "quadrupole_coupling_size_MHz": 41.6, "highest_NQR_line_MHz": 20.9}}}, "structure": {"cell": {"a": 4.031, "b": 4.079, "c": 7.995}, "sites": [["Zr", "2q", 0, 0, 0.2536], ["Zn", "1e", 0, 0.5, 0], ["Zn", "2t", 0.5, 0.5, 0.2412], ["Ga", "1b", 0.5, 0, 0], ["Ga", "1d", 0.5, 0, 0.5], ["Ga", "1g", 0, 0.5, 0.5]], "relaxed_in": "r²SCAN", "starting_structure": "a calculated one from the Alexandria database"}, "ground_state": {"method": "r²SCAN", "program": "dft", "energy_above_hull_meV_per_atom": 0, "magnetic_order": "none"}, "notes_on_the_results": {"notes": ["By Löwdin's projections, Ga1's p orbital along the axis of Vzz holds 0.91 electrons, and the two across it 1.00 each on average; Ga2's p orbital along the axis of Vzz holds 0.68 electrons, and the two across it 0.88 each on average; Ga3's p orbital along the axis of Vzz holds 0.68 electrons, and the two across it 0.89 each on average. These counts move charge from anions to cations, so they compare only between sites with like neighbours, and to about 0.03 electron. In our tests such counts followed large changes of a gradient, but not always those of about 10%.", "At Zr, Zn1 and Zn2, a coarser mesh of k-points may change the gradient by up to a quarter, or by 0.04 × 10²¹ V/m² where it is small.", "Where the asymmetry is near 1, Vzz's sign and axis say little."]}, "run_times": {"this_property": ["r²SCAN single point with electric field gradients, 2 runs (8 atoms): 14 s (1,452 k-points) and 22 s (2,800 k-points) on 16 vCPUs (AMD EPYC).", "r²SCAN single point (8 atoms, 648 k-points): 30 s on 4 vCPUs (AMD EPYC).", "Together these used 12 vCPU-minutes."]}}